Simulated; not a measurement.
{"formula": "NiRuF6", "space_group": "R-3", "property": "infrared spectrum", "method": {"name": "r²SCAN+U (U = 2.4 eV on Ni), from the harmonic vibrations at Γ and the Born charges, with those charges from Berry phases, and with the electronic permittivity in HSE06", "program": "dft", "known_error": "In our tests of r²SCAN on 200 measured infrared and Raman lines of 41 crystals, half of the frequencies were within 1.6% and nine in ten within 7%, soft ones worst, but no intensity was compared with a measurement; none of those tests was on a magnet."}, "notes": ["In our tests HSE06's electronic permittivity was 5% below the measured one in MnO, and 7 to 25% below PBEsol+U's in four oxides.", "By symmetry, the optical modes are 3Ag + 3Eg, seen in Raman spectra alone; and 4Au + 4Eu, seen in infrared spectra alone.", "Only a few kinds of bond are examined in naming a mode's motion, so it may also stretch others.", "The magnetic order has less symmetry than the atoms, and the modes are averaged over its domains, so any splitting that it causes is left out.", "The lines are at their harmonic, transverse frequencies. Stability away from Γ wasn't calculated. Intensities are areas, averaged over directions and for a mole of the formula as it's written. A relative one has the largest as 100, and is null where symmetry forbids the line. Brackets give the direction of the field that is absorbed. Only the main shares of the kinetic energy are given.", "The remaining notes are on the crystal's structure and ground state.", "r²SCAN+U can choose the wrong magnetic order, or give one to a crystal that really has none."], "caution": "The crystal's structure or ground state is in some doubt; see the notes after the results.", "structure": {"cell": {"a": 4.946, "c": 13.698}, "sites": [["Ni", "3a", 0, 0, 0], ["Ru", "3b", 0, 0, 0.5], ["F", "18f", 0.009, 0.3608, 0.2492]], "relaxed_in": "r²SCAN+U (U = 2.4 eV on Ni)", "starting_structure": "a calculated one, made by putting other elements into a structure from the Materials Project or the Crystallography Open Database and relaxing it with the learned potential PET-OMat"}, "values": {"infrared_active_lines": 8, "strongest_line_cm-1": 555, "its_intensity_km_per_mol": 1355, "total_intensity_km_per_mol": 2576, "highest_polar_longitudinal_frequency_cm-1": 682, "lines": [{"frequency_cm-1": 145, "symmetry": "Eg", "relative_intensity": null, "raman_active": true, "kinetic_energy": "F 100%"}, {"frequency_cm-1": 196, "symmetry": "Eu (⊥ c)", "relative_intensity": 5, "raman_active": false, "kinetic_energy": "F 87%"}, {"frequency_cm-1": 215, "symmetry": "Au (∥ c)", "relative_intensity": 7, "raman_active": false, "kinetic_energy": "Ni 52%, F 46%"}, {"frequency_cm-1": 232, "symmetry": "Eu (⊥ c)", "relative_intensity": 4, "raman_active": false, "kinetic_energy": "Ni 44%, F 30%, Ru 26%"}, {"frequency_cm-1": 243, "symmetry": "Ag", "relative_intensity": null, "raman_active": true, "kinetic_energy": "F 100%"}, {"frequency_cm-1": 260, "symmetry": "Au (∥ c)", "relative_intensity": 2, "raman_active": false, "kinetic_energy": "F 73%, Ru 26%"}, {"frequency_cm-1": 262, "symmetry": "Ag", "relative_intensity": null, "raman_active": true, "kinetic_energy": "F 100%"}, {"frequency_cm-1": 288, "symmetry": "Eg", "relative_intensity": null, "raman_active": true, "kinetic_energy": "F 100%"}, {"frequency_cm-1": 358, "symmetry": "Au (∥ c)", "relative_intensity": 4, "raman_active": false, "kinetic_energy": "F 65%, Ni 26%", "motion": "stretches Ni–F"}, {"frequency_cm-1": 371, "symmetry": "Eu (⊥ c)", "relative_intensity": 13, "raman_active": false, "kinetic_energy": "F 65%, Ni 22%", "motion": "stretches Ni–F"}, {"frequency_cm-1": 458, "symmetry": "Eg", "relative_intensity": null, "raman_active": true, "kinetic_energy": "F 100%", "motion": "stretches Ru–F"}, {"frequency_cm-1": 555, "symmetry": "Eu (⊥ c)", "relative_intensity": 100, "raman_active": false, "kinetic_energy": "F 77%, Ru 23%", "motion": "stretches Ru–F"}, {"frequency_cm-1": 564, "symmetry": "Au (∥ c)", "relative_intensity": 56, "raman_active": false, "kinetic_energy": "F 74%, Ru 26%", "motion": "stretches Ru–F"}, {"frequency_cm-1": 626, "symmetry": "Ag", "relative_intensity": null, "raman_active": true, "kinetic_energy": "F 100%", "motion": "stretches Ru–F and Ni–F"}]}, "ground_state": {"method": "r²SCAN+U", "program": "dft", "energy_above_hull_meV_per_atom": 0, "magnetic_order": "antiferromagnetic"}, "notes_on_the_results": {"notes": ["The Born charges, as means over directions and each element's atoms, are 2.49 for Ni, 4.11 for Ru and −1.10 for F. A line's dipole needn't follow from the mean Born charges, since their principal values run from −2.28 to −0.47 for F.", "The remaining notes are on the crystal's structure and ground state.", "In its magnetic order, a distortion strains the crystal by up to 0.8% and shifts atoms by up to 0.02 Å, which is averaged out in the structure that is given.", "The crystal has moments on Ru, which has no U, and in our tests on such compounds the gap in r²SCAN+U was typically a third of HSE06's.", "The ground state leaves out spin–orbit coupling, which is strong on Ru, and can change or remove the moments, and with them the order and any gap."]}, "run_times": {"this_property": ["r²SCAN+U finite-difference Γ-point phonons with their ground state (16 atoms, 200 k-points, spin-polarised): 7.7 min on 16 vCPUs (AMD EPYC).", "r²SCAN+U single point with Berry-phase polarisation, 25 runs (16 atoms, 280 k-points, spin-polarised): 21 s to 2.0 min each on 16 vCPUs, summing to 24 min.", "HSE06 single point (16 atoms, 48 k-points, spin-polarised): 34 s on 16 vCPUs (AMD EPYC).", "HSE06 DFPT permittivity and Born charges with their ground state (16 atoms, 48 k-points, further k-points of its own for the field's response, spin-polarised): 8.6 min on 32 vCPUs (Intel Xeon).", "Together these used 13 vCPU-hours."]}}